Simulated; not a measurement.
{"formula": "GeTeSe", "space_group": "Pmm2", "property": "orbital make-up of the electronic states", "method": {"name": "r²SCAN+rVV10, with Löwdin's projections of the states", "program": "our DFT code", "known_error": "In our tests on 61 crystals, our DFT code and VASP agreed within 0.05 eV on a centre and 1 point on a share nine times in ten, but another choice of orbitals often changes a share by 10 to 60% of itself, and typically moves a centre by 0.1 eV, or by 0.3 for an early metal's d and 0.7 for a metal's p."}, "notes": ["Our DFT code projects the states on free atoms' orbitals, made orthogonal by Löwdin's method, and our own script averages over energy, so counts and shares are approximate.", "A shell's centre is the mean energy of the middle 80% of its filled states, over all its element's atoms, and its marks are the means around their 10% and 90% points. Its count includes its share of the bonds, so a formally empty shell has one too.", "Energies are from the Fermi level, and states are counted down to −17 eV. A shell may have gaps between its marks, so its centre is a mean and needn't be a level. Weight in a distant band can pull a mark far out, and the centre too.", "Densities of states are of both spins, and are converged to about 5%, except beside narrow peaks and in dips. Those at the Fermi level are averaged over about 0.1 eV, so beside a steep edge they take in its tail.", "The rest of the states lies in shells that aren't named, such as most elements' outer s, or in no orbital, as between the atoms.", "These states are calculated without spin–orbit coupling, which would split Se 4p and Te 5p."], "structure": {"cell": {"a": 3.701, "b": 3.928, "c": 5.898}, "sites": [["Ge", "1a", 0, 0, 0], ["Te", "1b", 0, 0.5, 0.2921], ["Se", "1c", 0.5, 0, 0.7395]], "relaxed_in": "r²SCAN+rVV10", "starting_structure": "a calculated one from the Alexandria database"}, "values": {"filled_shells": {"Ge 4s": {"electrons_per_atom": 1.4, "centre_eV": -10.06, "lower_mark_eV": -14.8, "upper_mark_eV": -6.0}, "Ge 4p": {"electrons_per_atom": 2.4, "centre_eV": null, "lower_mark_eV": null, "upper_mark_eV": -3.0}, "Te 5s": {"electrons_per_atom": 1.8, "centre_eV": -11.56, "lower_mark_eV": -12.9, "upper_mark_eV": -6.4}, "Te 5p": {"electrons_per_atom": 4.1, "centre_eV": -3.15, "lower_mark_eV": -6.5, "upper_mark_eV": -0.9}, "Se 4p": {"electrons_per_atom": 4.4, "centre_eV": -3.48, "lower_mark_eV": -7.0, "upper_mark_eV": -1.5}}, "states_at_the_fermi_level_per_eV_per_atom": 0.28, "mean_states_per_eV_per_atom_in_ranges_from_the_fermi_level": {"−1.5 to 0 eV": 0.28, "−0.3 to 0 eV": 0.26, "0 to 0.3 eV": 0.28, "0 to 1.5 eV": 0.44}, "shares_at_the_fermi_level_percent": {"Te 5p": 60, "Se 4p": 16, "Ge 4s": 13, "Ge 4p": 6, "Te 5s": 1, "the rest": 4}, "states_at_the_fermi_level_per_eV_per_atom_of_its_element": {"Ge 4s": 0.11, "Ge 4p": 0.05, "Te 5s": 0.005, "Te 5p": 0.5, "Se 4p": 0.14}}, "ground_state": {"method": "r²SCAN+rVV10", "program": "our DFT code", "energy_above_hull_meV_per_atom": 71, "magnetic_order": "none"}, "notes_on_the_results": {"notes": ["Part of Ge 4p lies far down, among the s bands, which pull its lower mark down to −13.2 eV, and can pull its centre too, which comes out at −5.70 eV, so neither is given as a value.", "Within 1.5 eV of the Fermi level the density of states, per eV and atom and averaged over about 0.1 eV, is highest (0.61) at +1.10 eV. It stays above half of that from +0.23 to +1.48 eV. Within 1.5 eV of the Fermi level it is lowest (0.16) at −0.85 eV."]}, "run_times": {"this_property": ["Our DFT code, r²SCAN+rVV10 single point with density of states (3 atoms, 540 k-points, 3,366-point k-mesh for the density of states): 44 s on 4 vCPUs (AMD EPYC)."]}}